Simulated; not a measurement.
{"formula": "Bi4SeS5", "space_group": "C2/m", "property": "Seebeck coefficient against doping and temperature", "of": {"carriers": "holes"}, "method": {"name": "Boltzmann equation at a constant relaxation time, on r²SCAN's bands with spin–orbit coupling and without rVV10", "program": "The DFT code and BoltzTraP2 26.3.1", "known_error": "In our tests on 18 doped crystals with gaps under 1 eV in r²SCAN, it missed 76 measured coefficients by 24 μV/K in the median, and nine in ten by under 100. Our checks add no k-points between the lines that a note describes, so a value can occasionally be off by several times what they show, above all where many bands cross near an edge, as in a supercell."}, "notes": ["The undoped values hang on the gap, and the coefficient above all on the assumption that electrons and holes have the same relaxation time.", "Each mass is that of one parabolic band with as many holes and the same conductivity or Seebeck coefficient. Those are of the holes alone, and count the undoped crystal's own among them.", "The values without an axis are for grains of all orientations side by side. In so low a symmetry the axes are the conductivity's principal ones, which are found anew at each doping and temperature.", "While one sign of carrier conducts, the coefficient depends on how the relaxation time changes with energy, and not on its length. The second set of values has scattering in proportion to the density of states, which in doped crystals missed measurements by more, nearly always falling short, and sometimes had the wrong sign.", "Doping only moves the Fermi level in the static crystal's bands, which is crude at 10²¹ per cm³. Phonon drag and polarons are left out, and whether the crystal can be so doped or so heated isn't calculated.", "The remaining notes are on the crystal's structure and ground state.", "The ground state's two gaps alone don't show whether spin–orbit coupling has inverted the bands.", "Without spin–orbit coupling, the gap in r²SCAN+rVV10 of a compound of Pb, Bi or Po can be far wider than the real one, as it is in PbTe and Bi₂Te₃.", "With spin–orbit coupling a gap in r²SCAN+rVV10 is usually too narrow, unless the bands are inverted, so it needn't be nearer the real one than the gap without."], "caution": "Some of these results are doubtful; see the notes after them.", "structure": {"cell": {"a": 17.618, "b": 4.066, "c": 8.15, "beta": 105.84}, "sites": [["Bi", "4i", 0.1827, 0, 0.1146], ["Bi", "4i", 0.4844, 0, 0.7229], ["Se", "2a", 0, 0, 0], ["S", "2c", 0, 0, 0.5], ["S", "4i", 0.3377, 0, 0.1353], ["S", "4i", 0.3327, 0, 0.6524]], "relaxed_in": "r²SCAN+rVV10", "starting_structure": "a calculated one from the Alexandria database"}, "values": {"net_doping_per_cm3": [1e+18, 1e+19, 1e+20, 1e+21], "seebeck_coefficient_microvolt_per_K": {"300 K": [297, 381, 208, 101], "600 K": [-199, -101, 289, 162], "900 K": [-160, -150, 30, 190]}, "seebeck_coefficient_with_scattering_by_density_of_states_microvolt_per_K": {"300 K": [-231, 276, 117, 9], "600 K": [-246, -269, -25, 66], "900 K": [-175, -181, -217, 26]}, "seebeck_coefficient_by_axis_microvolt_per_K": {"best conducting": {"300 K": [244, 379, 206, 92], "600 K": [-211, -132, 273, 156], "900 K": [-162, -155, 1, 184]}, "second": {"300 K": [262, 377, 204, 102], "600 K": [-247, -170, 273, 178], "900 K": [-205, -200, -52, 201]}, "third": {"300 K": [543, 392, 220, 119], "600 K": [373, 430, 345, 160], "900 K": [299, 318, 353, 190]}}, "conductivity_over_relaxation_time_1e18_per_ohm_m_s": {"300 K": [0.037, 0.27, 2.6, 19], "600 K": [1.3, 0.96, 2.0, 16], "900 K": [4.9, 4.6, 3.4, 14]}, "conductivity_over_relaxation_time_by_axis_1e18_per_ohm_m_s": {"best conducting": {"300 K": [0.064, 0.44, 4.2, 31], "600 K": [2.4, 1.8, 3.2, 25], "900 K": [8.8, 8.2, 5.8, 21]}, "second": {"300 K": [0.028, 0.21, 1.9, 14], "600 K": [1.2, 0.88, 1.5, 12], "900 K": [5.3, 4.9, 3.1, 11]}, "third": {"300 K": [0.018, 0.16, 1.5, 13], "600 K": [0.15, 0.22, 1.3, 12], "900 K": [0.57, 0.61, 1.3, 9.9]}}, "undoped_seebeck_coefficient_microvolt_per_K": {"300 K": -353, "600 K": -206, "900 K": -160}, "undoped_seebeck_coefficient_with_scattering_by_density_of_states_microvolt_per_K": {"300 K": -452, "600 K": -243, "900 K": -174}, "undoped_seebeck_coefficient_by_axis_microvolt_per_K": {"best conducting": {"300 K": -383, "600 K": -216, "900 K": -162}, "second": {"300 K": -386, "600 K": -252, "900 K": -205}, "third": {"300 K": 410, "600 K": 362, "900 K": 297}}, "undoped_conductivity_over_relaxation_time_1e18_per_ohm_m_s": {"300 K": 0.045, "600 K": 1.3, "900 K": 4.9}, "undoped_conductivity_over_relaxation_time_by_axis_1e18_per_ohm_m_s": {"best conducting": {"300 K": 0.09, "600 K": 2.5, "900 K": 8.9}, "second": {"300 K": 0.039, "600 K": 1.3, "900 K": 5.4}, "third": {"300 K": 0.0052, "600 K": 0.15, "900 K": 0.56}}, "undoped_carriers_of_each_sign_per_cm3": {"300 K": 2.3e+17, "600 K": 8.4e+18, "900 K": 3.9e+19}, "fermi_level_below_the_valence_band_top_eV": {"300 K": [-0.1, -0.04, 0.03, 0.13], "600 K": [-0.18, -0.15, -0.05, 0.1], "900 K": [-0.22, -0.21, -0.14, 0.05]}, "conductivity_mass_in_electron_masses": {"300 K": [1.0, 1.0, 1.1, 1.5], "600 K": [1.4, 1.4, 1.5, 1.8], "900 K": [1.8, 1.9, 1.9, 2.1]}, "seebeck_mass_in_electron_masses": {"300 K": [2.0, 2.0, 2.2, 3.6], "600 K": [2.9, 2.9, 3.0, 3.4], "900 K": [3.1, 3.1, 3.1, 3.2]}, "highest_power_factor_over_relaxation_time_1e10_W_per_m_K2_s": {"300 K": 20, "600 K": 42, "900 K": 50}, "doping_at_that_power_factor_per_cm3": {"300 K": 1e+21, "600 K": 1e+21, "900 K": 1e+21}, "seebeck_coefficient_at_that_power_factor_microvolt_per_K": {"300 K": 101, "600 K": 162, "900 K": 190}, "gap_of_these_bands_eV": 0.24}, "ground_state": {"method": "r²SCAN+rVV10", "program": "dft", "energy_above_hull_meV_per_atom": 102, "magnetic_order": "none"}, "notes_on_the_results": {"notes": ["The undoped crystal's own electrons and holes change the coefficient by 10 μV/K or more up to 10¹⁸ per cm³ at 300 K, up to 10²⁰ at 600 K and up to 10²⁰ at 900 K, and the second set's often at heavier doping and lower temperature too. Those values, of which some even have their sign reversed, hang on the gap, and on giving electrons and holes the same relaxation time. r²SCAN usually makes a gap too narrow. HSE06 gives these bands a gap of 0.44 eV.", "The bands have a gap of 0.24 eV, against a gap of 0.74 eV without spin–orbit coupling.", "Within 0.3 eV of their top, the valence bands have maxima at a point near k = (0.01, 0.22, −0.5) (2 valleys), at Γ (one valley, 0.05 eV lower), at a point near k = (1, 0.19, −0.5) (2 valleys, 0.10 eV lower), at the zone-boundary point k = (0.5, 0.5, 0) (2 valleys, 0.15 eV lower) and further off at other points. Here k is in the reciprocal axes of the conventional cell. Valleys with a barrier of under 15 meV between them count as one. Where two bands cross, the interpolation can make the crossing look like a valley.", "The sums count the calculated bands' states within 1.2 eV of the band edges, with BoltzTraP2's limit on the Fermi function's argument (fd._FD_XMAX) set to 60. For the second set, our script finds the mean squared velocity at each energy in bins of 0.005 meV, on up to eight randomly shifted k-meshes.", "BoltzTraP2 interpolated the bands from 1,277 k-points that symmetry leaves distinct, and misses further points near the edges by about 1 meV. The crystal's lattice planes lie up to 8.5 Å apart, so each k-point near a band edge was put on a line of 16 across the zone, at right angles to those planes. As a check, the sums were repeated with lines of half as many, and with a Fourier series that is smoother from one line to the next, and on a coarser mesh of the interpolated bands, each time with other random shifts. That changes the given tables of Seebeck coefficients and conductivities by 3% or less, with a coefficient's size taken as at least 86 μV/K and at most 500.", "The highest power factor is sought among the dopings of 10¹⁷ to 10²¹ per cm³ that give the coefficient the carriers' own sign, and leave the Fermi level within 0.5 eV of the gap. At 300, 600 and 900 K it is still rising at one of those limits."]}, "run_times": {"this_property": ["r²SCAN single point, 2 runs (10 atoms): 6 s (36 k-points) and 20 s (160 k-points) on 4 vCPUs (Intel Xeon).", "r²SCAN single point with band energies, 3 runs (10 atoms, 96 k-points): from 10 s (bands at 15 k-points) to 59 s (bands at 157 k-points) on 4 vCPUs (Intel Xeon), summing to 97 s.", "r²SCAN+SOC single point with band energies, 4 runs (10 atoms, 80 k-points): from 27 s (bands at 50 k-points) to 88 s (bands at 253 k-points) on 16 vCPUs (AMD EPYC), summing to 3.9 min.", "r²SCAN+SOC single point with band energies, 3 runs (10 atoms, 80 k-points): from 54 s (bands at 191 k-points) to 1.9 min (bands at 192 k-points) on 16 vCPUs (Intel Xeon), summing to 3.8 min.", "BoltzTraP2, band interpolation and Boltzmann transport, 4 runs (10 atoms, 9 bands): from 38 s to 83 s (both of those: 1,277 irreducible k-points) on 4 vCPUs (AMD EPYC), summing to 4.1 min.", "BoltzTraP2, band interpolation and search for valleys (10 atoms, 9 bands, 709 irreducible k-points): 23 s on 4 vCPUs (AMD EPYC).", "Together these used 2.5 vCPU-hours."]}}